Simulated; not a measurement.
{"formula": "MgPt2Zn3", "space_group": "P6/mmm", "property": "optical response and colour of a metal", "method": {"name": "r²SCAN", "program": "dft", "known_error": "In our tests on 21 metals, its reflectance near 633 nm missed the measured one by 4 percentage points in the median, but by 19 to 28 in copper, TiN and AuAl₂, and in an earlier test by 38 in VN."}, "notes": ["The spectrum is that of independent particles, without local fields or spin–orbit coupling. The free electrons' damping isn't calculated, but taken as 0.1 eV. The transitions between bands are smeared by 0.1 eV, and their lifetimes, which would smooth peaks and dips, are left out.", "A reflectance is a flat surface's at normal incidence, and the colour is that of its mirror reflection in daylight. They and ε are means over polarisations. The film is free-standing and has that mean ε, and the sunlight is AM1.5G. The sphere is far smaller than the wavelength, and a value for a range is a mean over photon energy.", "The lowest plasmon is taken as the first energy at which ε₁ rises through zero with an ε₂ under 2, or under 5 if that zero is sharp. The strongest peak of energy loss can lie far higher. Over 8 eV ε₁ often grazes zero, so the plasmon can be many eV wide, and another zero could have counted. Its energy hasn't been tested against measurement."], "values": {"unscreened_plasma_energy_of_free_electrons_eV": 5.33, "least_unscreened_plasma_energy_over_polarisations_eV": 4.1, "polarisation_of_plasmon_and_onset": "along c", "lowest_plasmon_eV": 13.71, "interband_onset_eV": null, "reflectance_percent": {"450 nm": 58, "550 nm": 65, "633 nm": 66, "650 nm": 67}, "permittivity_at_633_nm": {"ε1": -9.5, "ε2": 14}, "interband_ε2": {"0.5 eV": 69, "0.75 eV": 29, "1 eV": 26, "1.25 eV": 20, "1.5 eV": 18, "2 eV": 13, "3 eV": 6.5, "5 eV": 6.2}, "plasmonic_quality_−ε1/ε2_at_633_nm": 0.69, "colour_CIELAB": {"L*": 84, "a*": -1, "b*": 6, "C*": 6}, "sunlight_absorbed_by_an_opaque_piece_percent": 32, "daylight_through_a_10_nm_film_percent": 33, "width_of_hyperbolic_range_eV": 0.0, "absorption_of_a_small_sphere_in_water_um2_per_um3": {"400 to 700 nm": 27, "700 to 1350 nm": 4.4}, "mean_interband_ε2_from_800_to_2500_nm": 28}, "structure": {"cell": {"a": 9.129, "c": 4.143}, "sites": [["Mg", "1a", 0, 0, 0], ["Mg", "2d", "1/3", "2/3", 0.5], ["Pt", "6l", 0.1866, 0.3732, 0], ["Zn", "3f", 0.5, 0, 0], ["Zn", "6k", 0.2939, 0, 0.5]], "relaxed_in": "r²SCAN", "starting_structure": "a guess, made by putting other elements into a known structure and scaling its cell"}, "ground_state": {"method": "r²SCAN", "program": "dft", "energy_above_hull_meV_per_atom": 56, "magnetic_order": "none"}, "notes_on_the_results": {"notes": ["The free electrons' plasma energy is 5.33 eV (4.1 across c and 7.2 along c). The plasmon is given for light polarised along c, where the crystal conducts best. That polarisation's ε₁ first rises through zero at 3.79 eV, but with an ε₂ of 4.6 that is too damped to count as a plasmon. With such a loss a zero counts only if its width is under a fifth of its energy, and this one's width is 2.74 eV. The lowest zero that is sharp, or has little loss, is the plasmon at 13.71 eV.", "For light polarised along c, the ε₂ of the transitions between bands is already over 1 at 0.3 eV, the lowest energy that is looked at, so no onset is given. A clear window, in which it stays under 1 just above the plasmon, is looked for only where the plasmon lies under 5 eV.", "At 633 nm, by axis, ε is −7.0 + 16i across c and −14 + 8.6i along c. Depending on the polarisation, it reflects 60% across c and 78% along c, a contrast of 18 points.", "The absorption of a small sphere of it in water has no strong, clear peak between 0.5 and 5 eV, but rises to 65 μm² per μm³ by 5 eV. The sphere's plasmon needs ε₁ near −3.5 and a small ε₂.", "From 4.05 eV to 4.67 eV, ε₁ is negative for one polarisation and positive for another, and that is the widest of several such stretches. But to count as hyperbolic it has to be larger in size than ε₂ in both, and no such range is 0.05 eV wide. Within that stretch it comes nearest at 4.32 eV, where ε is −0.82 + 6.7i across c and 1.5 + 5.5i along c."]}, "run_times": {"this_property": ["r²SCAN single point with independent-particle optics (18 atoms, 275 k-points, 245 bands, k·p interpolation between the k-points): 2.0 min on 4 vCPUs (AMD EPYC)."]}}